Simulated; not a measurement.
{"formula": "Mg4Mo3O12", "space_group": "Pnma", "property": "orbital make-up of the electronic states", "method": {"name": "r²SCAN+U (U = 2.7 eV on Mo), with Löwdin's projections of the states", "program": "our DFT code", "known_error": "In our tests on eleven compounds of Cr to Ni, VASP's U, which acts on other orbitals than our DFT code's, gave the d states 1 to 9 points more of the valence edge, in one made the lowest empty state another band's, and moved the d states' centre up by up to 0.4 eV and the anion's p down by up to 0.6 in the five where those were compared, while another choice of orbitals often changes a share by 10 to 60% of itself."}, "notes": ["Our DFT code projects the states on free atoms' orbitals, made orthogonal by Löwdin's method, and our own script averages over energy, so counts and shares are approximate.", "A shell's centre is the mean energy of the middle 80% of its filled states, over all its element's atoms, and its marks are the means around their 10% and 90% points. Its count includes its share of the bonds, so a formally empty shell has one too.", "What a shell has below the lowest energy that is counted, as in the 2s bands of N, O and F, is left out, so its count can be short.", "Energies are from the valence-band top, and states are counted down to −12 eV. A shell may have gaps between its marks, so its centre is a mean and needn't be a level. Weight in a distant band can pull a mark far out, and the centre too.", "The U lowers the filled states of the shell that it acts on and raises the empty ones, so these figures depend on its size.", "The shares of the highest filled and the lowest empty state are means over any states that are degenerate with them. Those within 0.3 eV can differ, since a flatter band nearby can outweigh that state.", "The rest of the states lies in shells that aren't named, such as most elements' outer s, or in no orbital, as between the atoms. Most metals' empty p shells aren't projected on, so their neighbours' counts and shares take in part of that weight.", "The remaining notes are on the crystal's structure and ground state.", "The gap in r²SCAN+U may be too narrow, but a U on Mo or W can also open a gap in a crystal that is really a metal.", "r²SCAN+U can choose the wrong magnetic order, or give one to a crystal that really has none.", "A U can give moments to a compound with one d electron that really has none, as it does the metal SrVO₃, and VO₂, whose ions really pair."], "caution": "The crystal's structure or ground state is in some doubt; see the notes after the results.", "values": {"filled_shells": {"Mo 4d": {"electrons_per_atom": 3.5, "centre_eV": -5.8, "lower_mark_eV": -7.3, "upper_mark_eV": -2.0}, "O 2p": {"electrons_per_atom": 5.0, "centre_eV": -4.54, "lower_mark_eV": -6.8, "upper_mark_eV": -2.7}}, "shares_within_0.3_eV_of_the_valence_band_top_percent": {"Mo 4d": 48, "O 2p": 46, "the rest": 5}, "shares_within_0.3_eV_of_the_conduction_band_bottom_percent": {"Mo 4d": 58, "O 2p": 35, "the rest": 7}, "shares_of_the_highest_filled_state_percent": {"O 2p": 49, "Mo 4d": 47, "the rest": 4}, "shares_of_the_lowest_empty_state_percent": {"Mo 4d": 59, "O 2p": 32, "the rest": 9}}, "structure": {"cell": {"a": 5.145, "b": 10.599, "c": 17.074}, "sites": [["Mg", "4c", 0.0766, 0.25, 0.2495], ["Mg", "4c", 0.2775, 0.25, 0.6969], ["Mg", "8d", 0.2379, 0.0709, 0.5264], ["Mo", "4c", 0.2736, 0.25, 0.0548], ["Mo", "8d", 0.2163, 0.0343, 0.8329], ["O", "4c", 0.0611, 0.25, 0.5052], ["O", "4c", 0.3356, 0.25, 0.156], ["O", "8d", 0.0229, 0.6245, 0.2764], ["O", "8d", 0.0434, 0.623, 0.1201], ["O", "8d", 0.0815, 0.1154, 0.0362], ["O", "8d", 0.0838, 0.0045, 0.4227], ["O", "8d", 0.1757, 0.6215, 0.7916]], "relaxed_in": "r²SCAN+U (U = 2.7 eV on Mo)", "starting_structure": "a calculated one from the Materials Project"}, "ground_state": {"method": "r²SCAN+U", "program": "our DFT code", "energy_above_hull_meV_per_atom": 58, "magnetic_order": "antiferromagnetic"}, "notes_on_the_results": {"notes": ["The remaining notes are on the crystal's structure and ground state.", "The electrons with a U may settle in several states, and this is the lowest that a search found in this cell."]}, "run_times": {"this_property": ["Our DFT code, r²SCAN+U single point with density of states (76 atoms, 45 k-points, 264-point k-mesh for the density of states, spin-polarised): 29 min on 16 vCPUs (AMD EPYC)."]}}